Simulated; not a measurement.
{"title": "A matched pair for the selective deposition of Ru: Ru(tmm)(CO)₃, with BuPO₃H₂ as the inhibitor, on oxidised Cu and on SiO₂", "precursor": "Ru(tmm)(CO)₃ [tricarbonyl(trimethylenemethane)ruthenium]", "inhibitor": "BuPO₃H₂ [butylphosphonic acid]", "co-reactant": "H₂ [hydrogen]", "series": ["Selective deposition: Ru(tmm)(CO)₃ [tricarbonyl(trimethylenemethane)ruthenium], after BuPO₃H₂ [butylphosphonic acid], on two surfaces. The first is each member in turn, and the second is amorphous SiO₂ with 4.1 OH per nm²", "Selective deposition: Ru(tmm)(CO)₃ [tricarbonyl(trimethylenemethane)ruthenium], after each inhibitor, on two surfaces. The first is Cu₂O(100) with 5.6 bridging OH per nm² (a model of copper's native oxide), and the second is amorphous SiO₂ with 4.1 OH per nm²"], "method": "Plane-wave PAW DFT, on periodic slabs. Learned potentials quenched any glass and proposed the poses and paths, and r²SCAN+rVV10 refined the lowest, so it gives the structures, bond lengths and charges. The other functionals' energies are single points on those structures, with hybrids only where the slab has a gap. A lower pose or path may exist, and only a few sorts of first reaction were searched. On a layer those were up to three sorts at what is left of the surface, and one attack on the inhibitor.", "known_errors": "Such calculations failed our test of whether they predict a measured selectivity. A kinetic rule, which we fixed beforehand, turned their energies into a call of growth on one surface, on the other, or with no selectivity. It was right for 22 of 50 published cases (44%), where always saying “no selectivity” is right for 25. Of the 25 selective cases it got 6 and had 3 backwards, and it called 9 of the other 25 selective. Where all the functionals agreed it was right for 19 of 38. On 24 further cases it got 11, as does that same guess. This tests the slabs, the energies and that rule together, and says nothing of any one energy's accuracy. The simpler comparisons of rates that are given here weren't tested themselves, and neither they nor the methods' agreement should be read as a forecast of whether or where a film grows. Each surface is one small, ideal patch, which is taken to stay as it is. A rate is that of the most reactive site that was found, however scarce, so a face with few such sites can seem as reactive as one with many. Steps, grain boundaries, dirt, later reactions, the precursor's decomposition in the gas and the growth of nuclei are left out, so a ratio of first steps' rates isn't a film's selectivity. This method's transition states missed our check against measurements: r²SCAN+rVV10 put 18 of 19, mostly of small molecules on silicon and metals, lower against the gas than experiments do, and was off by 0.38 eV on average (76% of their mean size, or 3.7 decades in a rate at 250 °C), and rev-vdW-DF2 by 0.30 eV (59%). A second check judged r²SCAN+rVV10's mean errors by pass marks that we fixed beforehand. Its measurements are mostly of small molecules, and its desorptions mostly of weakly bound ones, near 200 K. The 55 free-energy barriers to desorption from metals were 22% off, mostly too high, which passes, but is no better than guessing one value for all (rev-vdW-DF2 was 30% off, mostly too low, and misses). Without Au and Ag r²SCAN+rVV10's error is 32%, which would miss. The 31 on bare oxides and graphite were 18% off, which passes (rev-vdW-DF2 was 29% off, and misses). The 20 prefactors of desorption were 1.5 decades off, mostly too high, which only just passes, but is no better than guessing one value for all. The 16 free-energy barriers to a first reaction on metals were 26% off, mostly too low, which misses (rev-vdW-DF2 was 26% off, mostly too low, and misses). The 14 free-energy barriers to a layer's decomposition on metals were 51% off, mostly too high, which misses, and is no better than guessing one value for all (rev-vdW-DF2 was 50% off, and misses). The worst was four times too high, in a perfect layer that left its fragments no free site, and 3 more layers gave no value. The 10 chances that a precursor reacts at a collision were 4.2 decades off, too high in 8, which misses, and is no better than guessing one value for all (rev-vdW-DF2 was 4.0 decades off, too high in 8, and misses). About half of those references are our estimates from the dose that saturates a face, whereas the calculation is for its best site. The 12 chances that H₂ or CH₄ reacts at a collision with a metal were 1.6 decades off, too high in 12, which passes (rev-vdW-DF2 was 1.0 decades off, too high in 10, and passes). The 43 full layers' densities were 27% off, which misses. On metals the outcome was right for 42 of 43 molecules that react on heating, and 18 of 27 that leave whole, which misses. Another 5 of its slowest cases hadn't ended. No rate was checked for a precursor of Mo, Ru or Hf, on a native oxide, or for any precursor on a layer. The SiO₂ slab isn't in its lowest form. The values here count from the slab as it was prepared, unless they say otherwise.", "definitions": "Energies are electronic ones, in eV, with no zero-point term. A binding energy, a top and a reaction energy count from the surface and the molecule apart, and are negative where they lie lower. A reaction's top is its highest saddle, or what stands in for one, and its products may lie higher still. Its barrier is that top above the whole molecule's bound state, as it's given. No barrier was searched between that state and the gas or a path's start, so the desorption barrier is taken as the binding's size. A reaction's values are those of the site where its path was followed, and its product may lie lower at another. A table of the fastest reaction's rates takes each method's own fastest at each temperature. But on a layer each reaction's way in from the gas was followed too, and gives the top where it's the harder step. A layer's loss counts from the intact layer, with any co-reactant apart. It's that of one of the better-held molecules, so a weaker one may go sooner, and the last ones later. A method that has no value for it is given r²SCAN+rVV10's in the fates. Those and the uptakes are a freshly dosed layer's, before any co-reactant. A star marks what is bound to the surface, and ·H a molecule or ligand that has taken up a hydrogen.", "rates": {"about": "Rates are by transition-state theory, from each named method's energies on r²SCAN+rVV10's structures, with a value for each temperature. The spread is the range of the methods' logarithms. rev-vdW-DF2 and optB88-vdW are close kin, so their agreement shows little. Gases are ideal, with their translation, rigid rotation, symmetry number and spin. Calculated vibrations are r²SCAN+rVV10's harmonic ones, of the whole molecule and of the surface's light atoms that it engages. A small imaginary one counts as real, and any under 50 cm⁻¹ is raised to that. Estimated vibrations come from a rule of ours, which turns a gas's rigid motions into soft vibrations and is fitted to calculated ones, so their prefactors are only typical ones. On 919 calculated states, most of them outside that fit, it misses the free energy's thermal part by 12% on average (about 13-fold in a rate at 280 °C), and by far more with bulky ligands, so it's shifted to match a like calculated state where there is one. For a bulky precursor that is bonded or reacting on an insulator's layer, that shift instead comes from fits of ours to how tightly its structure is held, made on about 4,000 calculated states. With each face left out in turn, they miss those states' thermal part by 5% on average (about threefold in a rate at 250 °C). They're less sure in the most crowded states, and at a top that is no saddle. Every site is taken to cover 0.2 nm², to match the calculated one, to ignore its neighbours and to trap each molecule that strikes it while it's empty. Desorption follows from that by detailed balance. “At once” marks a constant over kT/h, about 10¹³ s⁻¹, where this theory fails and no spread is given. A reaction's rate is how fast an unreacted site is converted for good, if that were its only reaction. A product can fall back until its by-product leaves, or until a further step uses it up, which is assumed to take a second. Only the time that a site spends unreacted is counted, so a rate can exceed that step's. A layer's group that leaves as a molecule counts as lost only once it's in the gas. The rate includes the wait for a molecule, so it can't exceed the collisions, and methods that all reach that limit may still differ on the barrier. Tunnelling, other conformers and a weakly bound molecule's free gliding are left out, so the spread isn't the whole error. These are single steps on an ideal face, and not rates of growth.", "celsius": [150, 250, 350], "pressures_Pa": {"precursor": 10, "inhibitor": 100, "co-reactant": 100}}, "surfaces": {"oxidised Cu": {"is": "Cu₂O(100) with 5.6 bridging OH per nm² (a model of copper's native oxide)", "note": "A real native oxide is disordered, can have Cu(II) at its top, and has the metal beneath it. This slab has none of those, and no Cu that lacks a bond.", "slab's_band_edges_from_the_vacuum_eV": {"r²SCAN+rVV10": {"highest_filled": -4.16, "lowest_empty": -3.0}, "HSE06-D3(BJ)": {"highest_filled": -4.9, "lowest_empty": -2.51}}}, "SiO₂": {"is": "amorphous SiO₂ with 4.1 OH per nm²", "note": "This is one patch of 1.5 nm² of one glass, whose sites differ from each other and from other patches'. It has strained small rings, and hollows about 5 Å deep.", "its_form_here": "These are the values of another form of the surface, 0.02 eV below the prepared one in r²SCAN+rVV10, to which it relaxed once a molecule was taken off.", "slab's_band_edges_from_the_vacuum_eV": {"r²SCAN+rVV10": {"highest_filled": -7.92, "lowest_empty": -1.73}, "HSE06-D3(BJ)": {"highest_filled": -8.86, "lowest_empty": -1.55}}}}, "precursor_on_the_clean_surfaces": {"SiO₂": {"cell": "1.45 nm², 101 atoms before the gas, 1×1 k-points and 540 eV", "whole_molecule": {"held_by": "1 hydrogen bond between its O and the face's H", "shortest_distances_Å": {"its O to the face's H": 2.04}, "bader_charge_of_the_bound_molecule_e": 0.04, "binding_energy_eV": {"r²SCAN+rVV10": -0.86, "rev-vdW-DF2": -0.73, "optB88-vdW": -1.06, "HSE06-D3(BJ)": -0.93, "ωB97M-V": -0.89, "spread": "0.33 eV (38%)"}, "vibrations": "calculated", "desorption": {"log10_prefactor_per_second_at_250_C": 17.6, "log10_rate_constant_per_second": {"r²SCAN+rVV10": [8.8, 10.5, 11.6], "rev-vdW-DF2": [10.3, 11.7, 12.7], "optB88-vdW": [6.3, 8.5, 9.9], "HSE06-D3(BJ)": [7.9, 9.8, 11.0], "ωB97M-V": [8.4, 10.2, 11.4], "spread": [4.0, 3.2, 2.8]}}}, "fastest_reaction_by_r²SCAN+rVV10_at_250_C": {"equation": "O–H* + Ru(tmm)(CO)₃ → O–Ru(CO)₃(tmm·H)*", "doubts": ["Some of these results are doubtful; see the notes after them."], "sort": "addition of the face's O–H to its tmm ligand and its Ru", "lengths_at_its_top_Å": {"O–H, parting": 1.51, "H–C, forming": 1.3, "Ru–O, forming": 3.41}, "bader_charge_of_the_gas's_atoms_at_its_end_e": 0.73, "vibrations": "calculated", "log10_prefactor_per_second_at_250_C": 12.0, "notes_on_the_results": {"doubts": ["By r²SCAN+rVV10 at 250 °C its product mostly falls back, so its rate rests on the assumed further step, and would be higher if that is quicker.", "Its reaction energy is that of a lower form of the product, to which no way was calculated."]}}, "other_reactions": [{"equation": "Ru(tmm)(CO)₃ → Ru(tmm)(CO)₂* + CO", "doubts": ["Some of these results are doubtful; see the notes after them."], "r²SCAN+rVV10": {"reaction_energy_with_the_by_product_in_the_gas_eV": 0.93}, "notes_on_the_results": {"doubts": ["Its saddle is very loose, or another motion's."]}}]}}, "inhibitor_on_the_clean_surfaces": {"oxidised Cu": {"cell": "1.43 nm², 120 atoms before the gas, 1×1 k-points and 540 eV", "whole_molecule": {"held_by": "2 hydrogen bonds between its H and the face's O and 1 hydrogen bond between its O and the face's H", "shortest_distances_Å": {"its H to the face's O": 1.61, "its O to the face's H": 1.75}, "its_most_stretched_bond": "O–H, by 4%", "bader_charge_of_the_bound_molecule_e": -0.05, "binding_energy_eV": {"r²SCAN+rVV10": -1.66, "rev-vdW-DF2": -1.38, "optB88-vdW": -1.58, "HSE06-D3(BJ)": -1.69, "spread": "0.31 eV (19%)"}, "vibrations": "calculated", "desorption": {"log10_prefactor_per_second_at_250_C": 20.7, "log10_rate_constant_per_second": {"r²SCAN+rVV10": [1.7, 5.3, 7.8], "rev-vdW-DF2": [5.0, 8.0, 10.0], "optB88-vdW": [2.6, 6.1, 8.4], "HSE06-D3(BJ)": [1.4, 5.1, 7.6], "spread": [3.6, 2.9, 2.4]}}}, "fastest_reaction_by_r²SCAN+rVV10_at_250_C": {"equation": "OH* + BuPO₃H₂ → O₂P(OH)Bu* + H₂O", "sort": "condensation of its O–H with the face's O–H group", "lengths_at_its_top_Å": {"O–H, parting": 1.17, "H–O, forming": 1.25, "Cu–O, forming": 1.89}, "reaction_energy_with_the_by_product_in_the_gas_eV": {"r²SCAN+rVV10": -1.03, "rev-vdW-DF2": -0.78, "optB88-vdW": -0.97, "HSE06-D3(BJ)": -1.16, "spread": "0.38 eV (37%)"}, "the_same_with_the_product_settled_to_a_lower_form_which_the_rates_do_not_use_eV": {"r²SCAN+rVV10": -1.22, "rev-vdW-DF2": -0.98, "optB88-vdW": -1.17, "HSE06-D3(BJ)": -1.34, "spread": "0.36 eV (30%)"}, "vibrations": "calculated", "log10_prefactor_per_second_at_250_C": 12.9}, "other_reactions": [{"equation": "BuPO₃H₂ → O₂P(OH)Bu* + H*, by O–H scission", "r²SCAN+rVV10": {"reaction_energy_eV": -1.72}, "notes_on_the_results": {"doubts": ["At 250 °C its product mostly falls back.", "A path with a saddle 0.14 eV lower was passed over, for its poorer product or its other stages."]}}]}, "SiO₂": {"cell": "1.45 nm², 101 atoms before the gas, 1×1 k-points and 540 eV", "whole_molecule": {"held_by": "2 hydrogen bonds between its O and the face's H and 2 hydrogen bonds between its H and the face's O", "shortest_distances_Å": {"its O to the face's H": 1.61, "its H to the face's O": 1.77}, "bader_charge_of_the_bound_molecule_e": 0.02, "binding_energy_eV": {"r²SCAN+rVV10": -1.62, "rev-vdW-DF2": -1.52, "optB88-vdW": -1.73, "HSE06-D3(BJ)": -1.7, "ωB97M-V": -1.57, "spread": "0.21 eV (13%)"}, "vibrations": "calculated", "desorption": {"log10_prefactor_per_second_at_250_C": 20.7, "log10_rate_constant_per_second": {"r²SCAN+rVV10": [2.3, 5.8, 8.2], "rev-vdW-DF2": [3.5, 6.8, 9.0], "optB88-vdW": [1.0, 4.8, 7.3], "HSE06-D3(BJ)": [1.3, 5.0, 7.5], "ωB97M-V": [2.9, 6.3, 8.6], "spread": [2.5, 2.0, 1.7]}}}, "fastest_reaction_by_r²SCAN+rVV10_at_250_C": {"equation": "OH* + BuPO₃H₂ → O₂P(OH)Bu* + H₂O", "sort": "condensation of its O–H with the face's O–H group", "lengths_at_its_top_Å": {"O–H, parting": 1.57, "Si–O, parting": 2.0, "H–O, forming": 1.0, "Si–O, forming": 1.71}, "reaction_energy_with_the_by_product_in_the_gas_eV": {"r²SCAN+rVV10": -0.85, "rev-vdW-DF2": -0.8, "optB88-vdW": -0.96, "HSE06-D3(BJ)": -0.97, "ωB97M-V": -0.88, "spread": "0.17 eV (20%)"}, "the_same_with_the_product_settled_to_a_lower_form_which_the_rates_do_not_use_eV": {"r²SCAN+rVV10": -1.06, "rev-vdW-DF2": -1.01, "optB88-vdW": -1.19, "HSE06-D3(BJ)": -1.18, "ωB97M-V": -1.04, "spread": "0.18 eV (17%)"}, "vibrations": "calculated", "log10_prefactor_per_second_at_250_C": 12.1}, "other_reactions": [{"equation": "BuPO₃H₂ → O₂P(OH)Bu* + H*, by O–H scission, opening one of the face's Si–O bonds", "doubts": ["Some of these results are doubtful; see the notes after them."], "r²SCAN+rVV10": {"reaction_energy_eV": -1.45}, "notes_on_the_results": {"doubts": ["At 250 °C its product mostly falls back.", "Its top has no imaginary vibration among the atoms that were moved, so it's very flat, or needs more of the face to move.", "Its reaction energy is that of a lower form of the product, to which no way was calculated."]}}]}}, "inhibitor_layers": {"oxidised Cu": {"form": "a layer of PC₄H₁₀O₃ from BuPO₃H₂, held by O–Cu bonds, in place of some of the face's OH (BuPO₃H₂ + OH* → PC₄H₁₀O₃* + H₂O)", "molecules_in_the_cell": 8, "molecules_per_nm2": 5.6, "height_Å": 7.0, "bonds_to_the_face": {"O–Cu": {"for_each_molecule": 2.0, "mean_Å": 1.93}}, "share_of_the_face_hidden_from_above": 1.0, "widest_opening_from_above_Å": 0.0, "widest_opening_with_one_missing_Å": 1.3, "loss_by_H₂": {"equation": "C₄H₁₀O₃P* + H₂ → BuPO₃H₂ + H*", "doubts": ["Some of these results are doubtful; see the notes after them."], "vibrations": "calculated", "notes_on_the_results": {"doubts": ["A stretch of its way has no located saddle, and a higher one may lie there.", "A path with a saddle 0.10 eV lower was passed over, for its poorer product or its other stages.", "This is of H₂'s binding. No bound state of the whole molecule was found."]}}}, "SiO₂": {"form": "a layer of PC₄H₁₀O₃ from BuPO₃H₂, held by O–Si bonds, in place of some of the face's OH (BuPO₃H₂ + OH* → PC₄H₁₀O₃* + H₂O)", "molecules_in_the_cell": 5, "molecules_per_nm2": 3.4, "height_Å": 6.0, "bonds_to_the_face": {"O–Si": {"for_each_molecule": 1.0, "mean_Å": 1.62}}, "hydrogen_bonds": {"the face's O–H to its O": {"for_each_molecule": 0.2, "mean_Å": 1.59}, "its O–H to the face's O": {"for_each_molecule": 0.2, "mean_Å": 1.89}}, "share_of_the_face_hidden_from_above": 0.88, "widest_opening_from_above_Å": 2.2, "widest_opening_with_one_missing_Å": 2.9, "face's_protons_left_in_the_cell": {"O–H": 1}, "loss_by_heat": {"equation": "C₄H₁₀O₃P* + H* → BuPO₃H₂", "doubts": ["Some of these results are doubtful; see the notes after them."], "note": "In r²SCAN+rVV10 its top is crossed far faster than this, and the rate is set by the escape of what leaves.", "reaction_energy_with_the_by_product_in_the_gas_eV": {"r²SCAN+rVV10": 3.76, "rev-vdW-DF2": 3.46, "optB88-vdW": 3.73, "HSE06-D3(BJ)": 3.72, "ωB97M-V": 3.72, "spread": "0.30 eV (8%)"}, "vibrations": "calculated", "notes_on_the_results": {"doubts": ["The layer is crowded, in that its weakest molecule gains 0.4 eV less than a lone one in r²SCAN+rVV10. Any one molecule's loss can relieve that, so a fast loss may only thin the layer.", "At the end of the path of C₄H₁₀O₃P* + H* → BuPO₃H₂, what should leave has given a proton away, and is still bonded to the face's Si. So that state isn't the equation's products, and no energy is given for those on the surface."]}}, "loss_by_H₂": {"equation": "C₄H₁₀O₃P* + H₂ → BuPO₃H₂ + H*", "doubts": ["Some of these results are doubtful; see the notes after them."], "vibrations": "calculated", "notes_on_the_results": {"doubts": ["The layer is crowded, in that its weakest molecule gains 0.4 eV less than a lone one in r²SCAN+rVV10. Any one molecule's loss can relieve that, so a fast loss may only thin the layer."]}}}}, "precursor_on_a_full_layer": {"oxidised Cu": {"cell": "1.43 nm², with 248 atoms in the slab and its layer, 1×1 k-points and a cutoff of 540 eV", "not_searched": ["The layer leaves no site for loss of its CO to the gas.", "The layer leaves no site for addition of the face's O–H to its tmm ligand and its Ru.", "The clean face's reaction Ru(tmm)(CO)₃ → C₇H₅O₃Ru* + H*, by C–H scission wasn't searched here."], "whole_molecule": {"held_by": "no bond or hydrogen bond, going by distances", "shortest_distances_Å": {"its H to an inhibitor's H": 2.29}, "height_of_its_Ru_above_the_undisturbed_layer's_highest_heavy_atom_Å": 3.8, "bader_charge_of_the_bound_molecule_e": -0.01, "binding_energy_eV": {"r²SCAN+rVV10": -0.37, "rev-vdW-DF2": -0.32, "optB88-vdW": -0.49, "HSE06-D3(BJ)": -0.38, "spread": "0.17 eV (46%)"}, "vibrations": "estimated", "desorption": {"log10_rate_constant_per_second": {"r²SCAN+rVV10": ["at once", "at once", "at once"], "rev-vdW-DF2": ["at once", "at once", "at once"], "optB88-vdW": ["at once", "at once", "at once"], "HSE06-D3(BJ)": ["at once", "at once", "at once"]}}}}, "SiO₂": {"cell": "1.45 nm², with 181 atoms in the slab and its layer, 1×1 k-points and a cutoff of 540 eV", "whole_molecule": {"held_by": "no bond or hydrogen bond, going by distances", "shortest_distances_Å": {"its H to an inhibitor's O": 2.42}, "height_of_its_Ru_above_the_undisturbed_layer's_highest_heavy_atom_Å": -0.8, "bader_charge_of_the_bound_molecule_e": -0.01, "binding_energy_eV": {"r²SCAN+rVV10": -0.77, "rev-vdW-DF2": -0.65, "optB88-vdW": -0.97, "HSE06-D3(BJ)": -0.75, "ωB97M-V": -0.83, "spread": "0.32 eV (42%)"}, "vibrations": "estimated", "desorption": {"log10_prefactor_per_second_at_250_C": 17.6, "log10_rate_constant_per_second": {"r²SCAN+rVV10": [11.0, 12.3, "at once"], "rev-vdW-DF2": [12.4, "at once", "at once"], "optB88-vdW": [8.6, 10.3, 11.5], "HSE06-D3(BJ)": [11.2, 12.5, "at once"], "ωB97M-V": [10.3, 11.7, 12.6], "spread": [3.8, null, null]}}}, "fastest_reaction_by_r²SCAN+rVV10_at_250_C": {"equation": "[C₄H₁₀O₃P]* + Ru(tmm)(CO)₃ → [C₄H₁₀O₃P]Ru(tmm)(CO)₂* + CO, where the inhibitor's group is in square brackets", "doubts": ["Some of these results are doubtful; see the notes after them."], "sort": "an attack at a lone pair of the inhibitor's O", "lengths_at_its_top_Å": {"Ru–C, parting": 2.68, "Ru–O, forming": 2.78}, "reaction_energy_with_the_by_product_in_the_gas_eV": {"r²SCAN+rVV10": 0.86, "rev-vdW-DF2": 1.02, "optB88-vdW": 0.65, "HSE06-D3(BJ)": 0.88, "ωB97M-V": 0.49, "spread": "0.53 eV (62%)"}, "desorption_barrier_of_the_by_product_eV": {"r²SCAN+rVV10": 0.28, "rev-vdW-DF2": 0.23, "optB88-vdW": 0.37, "HSE06-D3(BJ)": 0.29, "ωB97M-V": 0.31, "spread": "0.14 eV (50%)"}, "vibrations": "estimated", "log10_prefactor_per_second_at_250_C": 12.7, "notes_on_the_results": {"doubts": ["Its saddle wasn't followed down to the reactants and the products."]}}}}, "precursor_on_a_layer_with_one_molecule_missing": {"oxidised Cu": {"cell": "1.43 nm², with 232 atoms in the slab and its layer, 1×1 k-points and a cutoff of 540 eV", "not_searched": ["The clean face's reaction Ru(tmm)(CO)₃ → C₇H₅O₃Ru* + H*, by C–H scission wasn't searched here."], "whole_molecule": {"held_by": "no bond or hydrogen bond, going by distances", "shortest_distances_Å": {"its H to an inhibitor's H": 2.23}, "height_of_its_Ru_above_the_undisturbed_layer's_highest_heavy_atom_Å": 1.5, "bader_charge_of_the_bound_molecule_e": 0.0, "binding_energy_eV": {"r²SCAN+rVV10": -0.63, "rev-vdW-DF2": -0.54, "optB88-vdW": -0.83, "HSE06-D3(BJ)": -0.61, "spread": "0.29 eV (46%)"}, "vibrations": "estimated", "desorption": {"log10_prefactor_per_second_at_250_C": 17.6, "log10_rate_constant_per_second": {"r²SCAN+rVV10": [11.4, 12.6, "at once"], "rev-vdW-DF2": [12.4, "at once", "at once"], "optB88-vdW": [9.0, 10.7, 11.8], "HSE06-D3(BJ)": [11.7, 12.8, "at once"], "spread": [3.4, null, null]}}}, "notes_on_the_results": {"doubts": ["The search met a form of the layer that lies 0.23 eV below the one that it was given, and its energies count from that."]}}, "SiO₂": {"cell": "1.45 nm², with 165 atoms in the slab and its layer, 1×1 k-points and a cutoff of 540 eV", "not_searched": ["The products of loss of its CO to the gas didn't keep their bonds as DFT relaxed them."], "whole_molecule": {"held_by": "no bond or hydrogen bond, going by distances", "shortest_distances_Å": {"its O to an inhibitor's H": 2.55}, "height_of_its_Ru_above_the_undisturbed_layer's_highest_heavy_atom_Å": -2.1, "bader_charge_of_the_bound_molecule_e": 0.0, "binding_energy_eV": {"r²SCAN+rVV10": -0.7, "rev-vdW-DF2": -0.6, "optB88-vdW": -0.95, "HSE06-D3(BJ)": -0.71, "ωB97M-V": -0.81, "spread": "0.35 eV (50%)"}, "vibrations": "estimated", "desorption": {"log10_prefactor_per_second_at_250_C": 17.6, "log10_rate_constant_per_second": {"r²SCAN+rVV10": [10.5, 11.9, 12.8], "rev-vdW-DF2": [11.7, 12.9, "at once"], "optB88-vdW": [7.6, 9.5, 10.8], "HSE06-D3(BJ)": [10.4, 11.8, 12.7], "ωB97M-V": [9.2, 10.8, 11.9], "spread": [4.1, 3.4, null]}}}, "fastest_reaction_by_r²SCAN+rVV10_at_250_C": {"equation": "[C₄H₁₀O₃P]* + Ru(tmm)(CO)₃ → [C₄H₁₀O₃P]Ru(tmm)(CO)₂* + CO, where the inhibitor's group is in square brackets", "doubts": ["Some of these results are doubtful; see the notes after them."], "sort": "an attack at a lone pair of the inhibitor's O", "lengths_at_its_top_Å": {"Ru–C, parting": 2.69, "Ru–O, forming": 2.71}, "reaction_energy_with_the_by_product_in_the_gas_eV": {"r²SCAN+rVV10": 0.84, "rev-vdW-DF2": 0.89, "optB88-vdW": 0.55, "HSE06-D3(BJ)": 0.76, "ωB97M-V": 0.49, "spread": "0.40 eV (48%)"}, "desorption_barrier_of_the_by_product_eV": {"r²SCAN+rVV10": 0.23, "rev-vdW-DF2": 0.21, "optB88-vdW": 0.29, "HSE06-D3(BJ)": 0.24, "ωB97M-V": 0.25, "spread": "0.08 eV (35%)"}, "vibrations": "estimated", "log10_prefactor_per_second_at_250_C": 13.1, "notes_on_the_results": {"doubts": ["Its saddle wasn't followed down to the reactants and the products."]}}, "other_reactions": [{"equation": "O–H* + Ru(tmm)(CO)₃ → O–Ru(CO)₃(tmm·H)*", "r²SCAN+rVV10": {"reaction_energy_eV": 0.03}, "notes_on_the_results": {"doubts": ["At 250 °C its product mostly falls back."]}}]}}, "comparison": {"about": "These are calculated steps on ideal slabs, and no forecast of whether or where a film grows, even where the methods agree. A rule that we built on such steps called 22 of 50 published cases of selective deposition rightly (44%), where always saying “no selectivity” gets 25. What follows comes from the same states as the rates above. The precursor's uptake is how often an empty site gains it for at least a second. Where the bound molecule stays that long, every collision is assumed to count, less any that a calculated saddle before that state turns back. Otherwise it's the collisions times the chance of its likeliest reaction that leaves its central atom there. It has a range where a product can fall back or carry that atom off, or where the whole molecule, if it ignored its neighbours, would fill most sites but leaves within a second, as the further step that uses that state up takes a second or no time. Where r²SCAN+rVV10 has a by-product leave within that second, its calculated exit is the further step, and gives no range. By our own criterion the inhibitor stays where a lone molecule takes the layer's form within 100 s at 100 Pa, and then can't return to the gas within a second. A form that loses an H to a metal, or an acidic one to a bare metallic nitride's N or a metal's adsorbed O (whose hop to the metal is assumed), stays instead unless it's over 0.2 eV uphill in free energy, with that H adsorbed or gone as H₂ at 0.1 Pa, and always where we lack the H's energy. The layer is then taken to be complete, unless heat removes one of its molecules, or takes one over the top of a scission on a metal (other than a β hydrogen's), within a second, which may only thin it, and the precursor then has no rate. Nor has it where a form that wouldn't last crosses such a top, or loses one of two fragments other than H, sooner than it returns to the gas. Otherwise, where no form stays the surface is taken to be clean, though a few molecules may still break there, and where only another form does, whose layer wasn't calculated, the precursor has no rate. A layer is full by our own cut-off on what a further molecule gains, and a missing molecule's site is as it was before the inhibitor came. Further bonds, cross-links and reactions of a molecule's leftover ligands are left out, and only a few sorts of loss were searched. A form that has given off a by-product is assumed not to return, though on a hydroxylated oxide it might, by taking a neighbouring OH's proton.", "the_inhibitor's_fate": {"oxidised Cu": {"note": "These leave out its decomposition, which has no calculated rate.", "r²SCAN+rVV10": ["stays", "stays", "stays"], "rev-vdW-DF2": ["stays", "stays", "stays"], "optB88-vdW": ["stays", "stays", "stays"], "HSE06-D3(BJ)": ["stays", "stays", "stays"]}, "SiO₂": {"r²SCAN+rVV10": ["stays", "stays", "stays"], "rev-vdW-DF2": ["stays", "stays", "stays"], "optB88-vdW": ["stays", "stays", "stays"], "HSE06-D3(BJ)": ["stays", "stays", "stays"], "ωB97M-V": ["stays", "stays", "stays"]}}, "log10_of_the_precursor's_uptake_on_oxidised Cu_over_that_on_SiO₂": {"without the inhibitor": {"r²SCAN+rVV10": ["-3.8 to -0.1", "-2.5 to 0.9", "-2.7 to 2.9"], "rev-vdW-DF2": ["-7.8 to -1.7", "-6.5 to 0.5", "-5.8 to 2.7"], "optB88-vdW": ["-8.6 to -3.0", "-7.8 to -0.5", "-6.4 to 1.8"], "HSE06-D3(BJ)": ["-7.8 to -2.1", "-6.1 to 0.0", "-5.9 to 2.2"], "spread": [4.8, 5.3, 3.7]}}, "at_250_C": {"the inhibitor": "By r²SCAN+rVV10, on oxidised Cu the inhibitor stays, and on SiO₂ it stays. On oxidised Cu no rate is given for the layer's loss by heat.", "without the inhibitor": "By r²SCAN+rVV10, on oxidised Cu the precursor is taken up by reacting (Ru(tmm)(CO)₃ → Ru(tmm)(CO)₂* + CO), at about 10^-6 s⁻¹, or at about 10^-3 s⁻¹ if the product of another path (O–H* + Ru(tmm)(CO)₃ → O–Ru(CO)₃(tmm·H)*), which can fall back, is used up at once. On oxidised Cu that reaction may have an easier way than the one that is given, so the rate may be too low. On SiO₂ the precursor is taken up by reacting (O–H* + Ru(tmm)(CO)₃ → O–Ru(CO)₃(tmm·H)*), at about 10^-4 s⁻¹. Its calculated uptake is left undecided between the two by all 4 methods."}}}